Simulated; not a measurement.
{"formula": "Y2Co2Cu", "space_group": "Immm", "property": "plasma frequency and Fermi velocity", "method": {"name": "r²SCAN", "program": "The DFT code and BoltzTraP2 26.3.1", "known_error": "In our tests on 28 metals, its plasma frequencies missed the measured ones by 13% in the median and were mostly too high, most of all in the magnets Fe and FeSn, at 1.7 and 2.6 times the measured."}, "notes": ["BoltzTraP2 interpolated the bands from 504 irreducible k-points. The sums over the Fermi surface are at 300 K, without spin–orbit coupling. The plasma frequency is Drude's, unscreened. All electrons are taken to have one mean free path λ, which isn't calculated. Correlations that make electrons heavier are left out.", "These are the figures of the magnetic order that is given, and can change much with that order.", "The remaining notes are on the crystal's structure and ground state.", "r²SCAN puts the magnetic metals Cr, Fe and Co too low in energy beside many of their compounds, so one that has been made can seem unstable, most of all where that element is among its competing phases.", "r²SCAN can give a metal moments that are too large, or that the real one lacks, and can choose the wrong order."], "structure": {"cell": {"a": 4.381, "b": 4.801, "c": 8.573}, "sites": [["Y", "4i", 0, 0, 0.3078], ["Co", "4g", 0, 0.2546, 0], ["Cu", "2b", 0, 0.5, 0.5]], "relaxed_in": "r²SCAN", "starting_structure": "a calculated one from the Alexandria database"}, "values": {"plasma_frequency_eV": 2.95, "rms_fermi_velocity_1e5_m_per_s": 3.44, "resistivity_times_mean_free_path_1e-16_ohm_m2": 20.8, "lowest_plasma_frequency_eV": 2.17, "highest_plasma_frequency_eV": 3.79, "resistivity_times_mean_free_path_along_best_axis_1e-16_ohm_m2": 12.5, "resistivity_times_mean_free_path_along_worst_axis_1e-16_ohm_m2": 39.2}, "ground_state": {"method": "r²SCAN", "program": "dft", "energy_above_hull_meV_per_atom": 64, "magnetic_order": "antiferromagnetic"}, "notes_on_the_results": {"notes": ["The plasma frequency is 3.79 eV along a, 2.67 along b and 2.17 along c, with a root mean square of 2.95. On their own k-mesh, these sums have 0.51 states per eV and atom at the Fermi level.", "The resistivity times λ is 12.5 × 10⁻¹⁶ Ω m² along a, 26.0 along b and 39.2 along c, with a harmonic mean of 20.8."]}, "run_times": {"this_property": ["r²SCAN single point with band energies, 5 runs (10 atoms, 512 k-points, spin-polarised): from 15 s (bands at 80 k-points) to 33 s (bands at 198 k-points) on 16 vCPUs (AMD EPYC), summing to 2.2 min.", "BoltzTraP2, band interpolation and Boltzmann transport, 3 runs (10 atoms, 16 bands): from 3 s (80 irreducible k-points) to 6 s (504 irreducible k-points) on 4 vCPUs (AMD EPYC), summing to 13 s.", "Together these used 36 vCPU-minutes."]}}